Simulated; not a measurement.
{"formula": "LiMnInF6", "space_group": "P4_2nm", "property": "band gap", "method": {"name": "HSE06, without phonons or spin–orbit coupling", "program": "dft"}, "notes": ["The least direct gap is taken within one spin.", "Excitations within a partly filled d shell can absorb light far below this gap.", "HSE06 with spin–orbit coupling isn't set up here for magnets.", "Spin–orbit coupling, which is left out, may change this gap.", "The remaining notes are on the crystal's structure and ground state.", "r²SCAN+U can choose the wrong magnetic order, or give one to a crystal that really has none."], "caution": "The crystal's structure or ground state is in some doubt; see the notes after the results.", "structure": {"cell": {"a": 4.831, "c": 9.667}, "sites": [["Li", "2a", 0, 0, 0], ["Mn", "2a", 0, 0, 0.3313], ["In", "2a", 0, 0, 0.6652], ["F", "4c", 0.1932, 0.1932, 0.832], ["F", "4c", 0.1957, 0.1957, 0.1616], ["F", "4c", 0.2001, 0.2001, 0.5018]], "relaxed_in": "r²SCAN+U (U = 1.7 eV on Mn)", "starting_structure": "a calculated one from the Alexandria database"}, "values": {"band_gap_eV": 4.01, "gap_type": "indirect", "valence_top_at": "R", "conduction_bottom_at": "Γ", "least_direct_gap_eV": 4.23, "least_direct_gap_at": "Γ", "band_gap_with_spin_orbit_eV": null, "sizes_of_the_largest_moments_within_atomic_spheres_μB": {"Mn": 4.27}}, "ground_state": {"method": "r²SCAN+U", "program": "dft", "energy_above_hull_meV_per_atom": 16, "band_gap_eV": 2.84, "magnetic_order": "ferromagnetic", "kind_of_order_is_decided_in_this_method": false}, "notes_on_the_results": {"notes": ["Both edges belong to the majority spin.", "The remaining notes are on the crystal's structure and ground state.", "The crystal lies 16 meV per atom above another structure of this formula, one from OQMD in space group P321.", "The magnetic order is undecided, since the lowest states are too close to rank with confidence.", "The gap depends on the order: in r²SCAN+U and on the same k-points, another state, with opposed spins and no net moment, has a gap that is 0.25 eV wider."], "on_the_method": {"known_error": "We have no test on such salts of divalent manganese, and in our tests on ten ionic halides without moments, to which it gave 4 to 6 eV, HSE06 was 1.1 to 2.6 eV narrower than the measured band gap."}}, "run_times": {"this_property": ["HSE06 single point with band energies (18 atoms, 75 k-points, bands at 5 k-points, spin-polarised): 45 s on 16 vCPUs (AMD EPYC)."]}}